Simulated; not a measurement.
{"formula": "TiMoRe", "space_group": "Cmcm", "property": "optical response and colour of a metal", "method": {"name": "r²SCAN", "program": "dft", "known_error": "In our tests on 21 metals, its reflectance near 633 nm missed the measured one by 4 percentage points in the median, but by 19 to 28 in copper, TiN and AuAl₂, and in an earlier test by 38 in VN."}, "notes": ["The spectrum is that of independent particles, without local fields or spin–orbit coupling. The free electrons' damping isn't calculated, but taken as 0.1 eV. The transitions between bands are smeared by 0.1 eV, and their lifetimes, which would smooth peaks and dips, are left out.", "A reflectance is a flat surface's at normal incidence, and the colour is that of its mirror reflection in daylight. They and ε are means over polarisations. The film is free-standing and has that mean ε, and the sunlight is AM1.5G. The sphere is far smaller than the wavelength, and a value for a range is a mean over photon energy. The dip is the lowest clear local minimum from 390 to 750 nm, and its place is only rough.", "The lowest plasmon is taken as the first energy at which ε₁ rises through zero with an ε₂ under 2, or under 5 if that zero is sharp. The strongest peak of energy loss can lie far higher. Over 8 eV ε₁ often grazes zero, so the plasmon can be many eV wide, and another zero could have counted. Its energy hasn't been tested against measurement."], "structure": {"cell": {"a": 3.117, "b": 13.436, "c": 4.372}, "sites": [["Ti", "4c", 0, 0.0798, 0.25], ["Mo", "4c", 0, 0.7546, 0.25], ["Re", "4c", 0, 0.414, 0.25]], "relaxed_in": "r²SCAN", "starting_structure": "a guess, made by putting other elements into another crystal's structure, and relaxing or resizing it with learned potentials"}, "values": {"unscreened_plasma_energy_of_free_electrons_eV": 5.81, "least_unscreened_plasma_energy_over_polarisations_eV": 4.46, "polarisation_of_plasmon_and_onset": "along c", "lowest_plasmon_eV": 12.83, "interband_onset_eV": null, "reflectance_percent": {"450 nm": 55, "550 nm": 56, "633 nm": 59, "650 nm": 59}, "permittivity_at_633_nm": {"ε1": 5.6, "ε2": 32}, "dip_in_reflectance": {"wavelength_nm": 440, "reflectance_percent": 55}, "interband_ε2": {"0.5 eV": 34, "0.75 eV": 27, "1 eV": 29, "1.25 eV": 30, "1.5 eV": 32, "2 eV": 31, "3 eV": 27, "5 eV": 18}, "colour_CIELAB": {"L*": 80, "a*": 1, "b*": 1, "C*": 2}, "sunlight_absorbed_by_an_opaque_piece_percent": 40, "daylight_through_a_10_nm_film_percent": 15, "width_of_hyperbolic_range_eV": 0.0, "absorption_of_a_small_sphere_in_water_um2_per_um3": {"400 to 700 nm": 8.5, "700 to 1350 nm": 3.8}, "mean_interband_ε2_from_800_to_2500_nm": 30}, "ground_state": {"method": "r²SCAN", "program": "dft", "energy_above_hull_meV_per_atom": 0, "magnetic_order": "none"}, "notes_on_the_results": {"notes": ["The free electrons' plasma energy is 5.81 eV (6.0 along a, 4.5 along b and 6.8 along c). The plasmon is given for light polarised along c, where the crystal conducts best. That polarisation's ε₁ first rises through zero at 1.34 eV, but with an ε₂ of 28 that is too damped to count as a plasmon. The lowest zero that is sharp, or has little loss, is the plasmon at 12.83 eV.", "Up to 8 eV, the mean ε₂ of the transitions between bands has a local peak of 34 at 1.7 eV. For light polarised along c, the ε₂ of the transitions between bands is already over 1 at 0.3 eV, the lowest energy that is looked at, so no onset is given. A clear window, in which it stays under 1 just above the plasmon, is looked for only where the plasmon lies under 5 eV.", "At 633 nm, depending on the polarisation, it reflects 59% along a, 61% along b and 56% along c, a contrast of 4 points by the unrounded values.", "The absorption of a small sphere of it in water has no strong, clear peak between 0.5 and 5 eV, but rises to 25 μm² per μm³ by 5 eV. The sphere's plasmon needs ε₁ near −3.5 and a small ε₂.", "From 0.88 eV to 1.34 eV, ε₁ is negative for one polarisation and positive for another, and that is the widest of several such stretches. But to count as hyperbolic it has to be larger in size than ε₂ in both, and no such range is 0.05 eV wide. Within that stretch it comes nearest at 1.03 eV, where ε is 4.6 + 37i along a, 7.2 + 31i along b and −7.5 + 30i along c."]}, "run_times": {"this_property": ["r²SCAN single point with independent-particle optics (6 atoms, 750 k-points, 101 bands, k·p interpolation between the k-points): 2.1 min on 4 vCPUs (Intel Xeon)."]}}